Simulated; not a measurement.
{"formula": "Bi2O2S", "space_group": "I4/mmm", "property": "large polarons", "method": {"name": "r²SCAN, by Fröhlich's model and Feynman's solution of it, from the band masses, the Born charges and the vibrations at Γ", "program": "dft", "known_error": "In our tests on six simple semiconductors and halides, the electrons' coupling lay within 20% of the value that follows from measurements in five (listed by Devreese, arXiv:cond-mat/0004497) and was half of it in CuCl (whose measured phonon we took from memory), and holes, edges of d or f bands and compounds of Pb, Bi or Po weren't tested."}, "notes": ["The values leave out spin–orbit coupling.", "The remaining notes are on the crystal's structure and ground state.", "Without spin–orbit coupling, the gap in r²SCAN of a compound of Pb, Bi or Po can be far wider than the real one, as it is in PbTe and Bi₂Te₃.", "With spin–orbit coupling a gap in r²SCAN is usually too narrow, so it needn't be nearer the real one than the gap without."], "caution": "Some of these results are doubtful; see the notes after them.", "values": {"electron_frohlich_coupling": null, "electron_polaron_binding_meV": null, "electron_polaron_mass_m_e": null, "hole_frohlich_coupling": null, "hole_polaron_binding_meV": null, "hole_polaron_mass_m_e": null, "mean_longitudinal_polar_phonon_meV": null}, "structure": {"cell": {"a": 3.839, "c": 12.029}, "sites": [["Bi", "4e", 0, 0, 0.356], ["O", "4d", 0, 0.5, 0.25], ["S", "2a", 0, 0, 0]], "relaxed_in": "r²SCAN", "starting_structure": "a calculated one from the Alexandria database"}, "ground_state": {"method": "r²SCAN", "program": "dft", "energy_above_hull_meV_per_atom": 0, "magnetic_order": "none"}, "notes_on_the_results": {"notes": ["A vibration at Γ is imaginary, at 36i cm⁻¹, so the crystal would distort. That vibration's kinetic energy is 82% S and 11% Bi. The model can't be solved with that vibration. ε∞, which doesn't depend on the vibrations, is 9.75."]}, "run_times": {"this_property": ["r²SCAN DFPT Γ-point phonons, permittivity and Born charges with their ground state (5 atoms, 147 k-points, 784-point k-mesh for the density and further k-points of its own for the field's response): 39 s on 4 vCPUs (AMD EPYC).", "r²SCAN DFPT Γ-point phonons with their ground state (5 atoms, 800 k-points): 16 s on 16 vCPUs (AMD EPYC).", "r²SCAN single point with band energies, 5 runs (5 atoms, 100 k-points): from 5 s (bands at 1 k-point) to 9 s (bands at 197 k-points) on 4 vCPUs (AMD EPYC), summing to 32 s.", "Together these used 9.0 vCPU-minutes."]}}